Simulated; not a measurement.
{"formula": "Na5Pr4Si4O16F", "space_group": "I-4", "property": "point defect", "of": {"defect": "Si vacancy"}, "method": {"name": "HSE06 supercell at one k-point, with the atoms held where r²SCAN left them after a search in PBEsol, and corrected for its size", "program": "VASP 6.6.1, with our DFT code for the band gap and the permittivities, and pydefect 0.10.1 for the correction"}, "notes": ["Charges from +4 to −4 were calculated, in a supercell of 90 atoms whose images lie 11.8 Å apart. There, at one mean-value k-point, away from Γ, VASP relaxed 74 defect structures with PBEsol, and then, with r²SCAN, the best at each charge that the defect held. A relaxation stops, often at its first step in the second functional, once it is predicted to gain under 4 meV more in the first or 8 meV in the second, and that gain is counted. One that runs out of steps may have up to 50 meV left. The size correction (after Kumagai and Oba) uses a static permittivity of 10.5 to 16.8 by axis.", "The remaining notes are on the crystal's structure and ground state.", "Pr is calculated as trivalent, with its 4f electrons held in the core, so their moment and levels are left out. Its PAW file is pslibrary's, regenerated with an added f projector that was set by agreement with VASP.", "Pr's filled 4f level can really lie above the anions' bands, and narrow the gap greatly.", "The gap in r²SCAN is usually too narrow, unless a real 4f level lies inside it."], "caution": "Some of these results are doubtful; see the notes after them.", "structure": {"cell": {"a": 12.019, "c": 5.495}, "sites": [["Na", "2a", 0, 0, 0], ["Na", "8g", 0.0885, 0.3947, 0.4839], ["Pr", "8g", 0.1177, 0.8155, 0.48], ["Si", "8g", 0.1008, 0.2478, 0.991], ["O", "8g", 0.0371, 0.2183, 0.7378], ["O", "8g", 0.0452, 0.1832, 0.22], ["O", "8g", 0.1052, 0.3825, 0.0333], ["O", "8g", 0.2018, 0.7715, 0.0493], ["F", "2b", 0, 0, 0.5]], "relaxed_in": "r²SCAN", "starting_structure": "a calculated one from the Materials Project"}, "values": {"stable_charges": null, "transition_levels": null}, "ground_state": {"method": "r²SCAN", "program": "our DFT code", "energy_above_hull_meV_per_atom": 0, "magnetic_order_without_4f_moments": "none"}, "notes_on_the_results": {"notes": ["VASP then ran HSE06 on nine of the defect's structures and on the perfect cell, with the atoms held. Those are the states that were stable in r²SCAN or might become so, and the hybrid hasn't tested any other charge. The valence-band top is the perfect cell's highest level, moved by r²SCAN's step from its k-point to the true top, and the gap of 6.2 eV is HSE06's by our DFT code. The 4f electrons of Pr are held in the core, so any band edge, level or trapping that they would bring is left out.", "Its levels in HSE06 aren't settled, since not every run finished soundly.", "Counting from the valence-band top, the study from r²SCAN's energies, in the same gap, has (+3/+2) at 0.81 eV; (+2/+1) at 1.58 eV; (+1/0) at 2.03 eV; (0/−1) at 2.61 eV; (−1/−2) at 2.78 eV; (−2/−4) at 3.34 eV.", "These further numbers aren't settled. By HSE06's own states, at +3, +2, +1, 0, −1, −2, −3 and −4, (+3/+2) lies 0.78 eV above the valence-band top, (+2/+1) lies 1.68 eV above the valence-band top, (+1/0) lies 1.91 eV above the valence-band top, (0/−1) lies 2.68 eV above the valence-band top, (−1/−2) lies 2.85 eV above the valence-band top and (−2/−4) lies 2.94 eV below the conduction-band bottom."], "on_the_method": {"known_error": "This sort of defect wasn't checked systematically, but donors' levels deeper than 0.1 eV were 0.3 eV from measured ones on average, and anion vacancies' 0.5 eV."}}, "run_times": {"this_property": ["Our DFT code, r²SCAN single point (30 atoms, 24 k-points): 25 s on 4 vCPUs (Intel Xeon).", "Our DFT code, HSE06 single point with band energies (30 atoms, 24 k-points, bands at 1 k-point): 79 s on 16 vCPUs (AMD EPYC).", "Our DFT code, r²SCAN single point with band energies (30 atoms, 81 k-points, bands at 4 k-points): 14 s on 16 vCPUs (Intel Xeon).", "Our DFT code, r²SCAN DFPT Γ-point phonons, permittivity and Born charges with their ground state (30 atoms, 24 k-points): 25 min on 16 vCPUs (Intel Xeon).", "pydefect, finite-size charge corrections, 75 runs: 1 to 4 s each on 4 vCPUs, summing to 3.0 min.", "Its runs, timed or not, include those on the perfect crystal, and the semilocal search for the defect's structures."]}}